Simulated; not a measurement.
{"formula": "Ti2NiPdCu2Al2", "space_group": "P-4m2", "property": "Bader charges", "method": {"name": "r²SCAN, with Bader's analysis of the density", "program": "our DFT code", "known_error": "In our tests on over 100 crystals, our DFT code's and VASP's mean charges of an element differed by 0.01 e in the median, and by about 0.3 e at most, in perchlorates, where our DFT code's match a calculation with all the electrons."}, "notes": ["Sites are numbered by element in the order of the structure's list, and are given only where an element's atoms differ by 0.05 e or more.", "A Bader charge is not an oxidation state: in a salt it's usually smaller, and in an alloy it also counts how the atoms share the space.", "Our own script averages the atoms' charges, and gives any maximum of the density on a bond between two like atoms of a non-metal or metalloid to those atoms.", "Electrons between the atoms, as in an electride, count as an atom's unless the density has a maximum there."], "structure": {"cell": {"a": 4.225, "c": 6.078}, "sites": [["Ti", "2g", 0, 0.5, 0.2363], ["Ni", "1a", 0, 0, 0], ["Pd", "1c", 0.5, 0.5, 0.5], ["Cu", "1b", 0.5, 0.5, 0], ["Cu", "1d", 0, 0, 0.5], ["Al", "2g", 0, 0.5, 0.7566]], "relaxed_in": "r²SCAN", "starting_structure": "a calculated one from the Open Quantum Materials Database"}, "values": {"mean_charges_e": {"Ti": 1.4, "Ni": -1.62, "Pd": -1.95, "Cu": -1.0, "Al": 1.38}, "charges_of_unlike_sites_e": {"Cu1": -1.13, "Cu2": -0.87}, "mean_basin_volumes_Å3": {"Ti": 9.8, "Ni": 18.0, "Pd": 22.1, "Cu": 15.9, "Al": 8.4}}, "ground_state": {"method": "r²SCAN", "program": "our DFT code", "energy_above_hull_meV_per_atom": 1, "magnetic_order": "none"}, "run_times": {"this_property": ["Our DFT code, r²SCAN single point with Bader charges (8 atoms, 810 k-points): 53 s on 4 vCPUs (AMD EPYC)."]}}